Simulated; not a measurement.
{"formula": "Ca2ZnSbP", "space_group": "P2_1/m", "property": "infrared spectrum", "method": {"name": "r²SCAN+rVV10, from the harmonic vibrations at Γ and the Born charges, with the response to a field in r²SCAN", "program": "dft", "known_error": "In our tests of r²SCAN on 200 measured infrared and Raman lines of 41 crystals, half of the frequencies were within 1.6% and nine in ten within 7%, soft ones worst, but no intensity was compared with a measurement."}, "notes": ["By symmetry, the optical modes are 10Ag + 5Bg, seen in Raman spectra alone; and 4Au + 8Bu, seen in infrared spectra alone.", "Only a few kinds of bond are examined in naming a mode's motion, so it may also stretch others.", "The lines are at their harmonic, transverse frequencies. Stability away from Γ wasn't calculated. Intensities are areas, averaged over directions and for a mole of the formula as it's written. A relative one has the largest as 100, and is null where symmetry forbids the line. Brackets give the direction of the field that is absorbed. Only the main shares of the kinetic energy are given.", "The values leave out spin–orbit coupling.", "The remaining notes are on the crystal's structure and ground state.", "Without spin–orbit coupling, a narrow gap in r²SCAN+rVV10 of a compound of Sb, Te, Hg or Tl can be too wide as well as too narrow."], "caution": "Some of these results are doubtful; see the notes after them.", "structure": {"cell": {"a": 7.346, "b": 4.26, "c": 8.745, "beta": 106.33}, "sites": [["Ca", "2e", 0.1788, 0.25, 0.3925], ["Ca", "2e", 0.2184, 0.25, 0.9718], ["Zn", "2e", 0.5114, 0.25, 0.734], ["Sb", "2e", 0.7028, 0.25, 0.3032], ["P", "2e", 0.8297, 0.25, 0.8224]], "relaxed_in": "r²SCAN+rVV10", "starting_structure": "a calculated one from the Alexandria database"}, "values": {"infrared_active_lines": 12, "strongest_line_cm-1": 368, "its_intensity_km_per_mol": 583, "total_intensity_km_per_mol": 2177, "highest_polar_longitudinal_frequency_cm-1": 401, "lines": [{"frequency_cm-1": 52, "symmetry": "Ag", "relative_intensity": null, "raman_active": true, "kinetic_energy": "Sb 47%, Zn 40%"}, {"frequency_cm-1": 53, "symmetry": "Ag", "relative_intensity": null, "raman_active": true, "kinetic_energy": "Sb 52%, Ca 21%"}, {"frequency_cm-1": 60, "symmetry": "Bg", "relative_intensity": null, "raman_active": true, "kinetic_energy": "Sb 60%, Zn 40%"}, {"frequency_cm-1": 91, "symmetry": "Ag", "relative_intensity": null, "raman_active": true, "kinetic_energy": "Zn 46%, Sb 35%, Ca 16%"}, {"frequency_cm-1": 92, "symmetry": "Bg", "relative_intensity": null, "raman_active": true, "kinetic_energy": "Ca 68%, P 30%"}, {"frequency_cm-1": 94, "symmetry": "Bu (⊥ b)", "relative_intensity": 3, "raman_active": false, "kinetic_energy": "Zn 59%, Sb 38%"}, {"frequency_cm-1": 95, "symmetry": "Au (∥ b)", "relative_intensity": 3, "raman_active": false, "kinetic_energy": "Ca 44%, Zn 20%, P 18%"}, {"frequency_cm-1": 103, "symmetry": "Bu (⊥ b)", "relative_intensity": 14, "raman_active": false, "kinetic_energy": "Ca 73%"}, {"frequency_cm-1": 124, "symmetry": "Bu (⊥ b)", "relative_intensity": 32, "raman_active": false, "kinetic_energy": "Ca 54%, Sb 32%"}, {"frequency_cm-1": 127, "symmetry": "Ag", "relative_intensity": null, "raman_active": true, "kinetic_energy": "Ca 56%, Sb 23%"}, {"frequency_cm-1": 130, "symmetry": "Bu (⊥ b)", "relative_intensity": 6, "raman_active": false, "kinetic_energy": "Ca 60%, Sb 28%"}, {"frequency_cm-1": 134, "symmetry": "Ag", "relative_intensity": null, "raman_active": true, "kinetic_energy": "Ca 74%"}, {"frequency_cm-1": 152, "symmetry": "Ag", "relative_intensity": null, "raman_active": true, "kinetic_energy": "Ca 69%, Sb 15%"}, {"frequency_cm-1": 154, "symmetry": "Au (∥ b)", "relative_intensity": 2, "raman_active": false, "kinetic_energy": "Ca 98%"}, {"frequency_cm-1": 159, "symmetry": "Bg", "relative_intensity": null, "raman_active": true, "kinetic_energy": "Ca 99%"}, {"frequency_cm-1": 176, "symmetry": "Ag", "relative_intensity": null, "raman_active": true, "kinetic_energy": "Ca 42%, Zn 38%"}, {"frequency_cm-1": 183, "symmetry": "Bg", "relative_intensity": null, "raman_active": true, "kinetic_energy": "Zn 59%, Sb 40%", "motion": "stretches Zn–Sb"}, {"frequency_cm-1": 183, "symmetry": "Au (∥ b)", "relative_intensity": 31, "raman_active": false, "kinetic_energy": "Zn 57%, Sb 41%", "motion": "stretches Zn–Sb"}, {"frequency_cm-1": 204, "symmetry": "Bu (⊥ b)", "relative_intensity": 7, "raman_active": false, "kinetic_energy": "Zn 52%, Ca 30%", "motion": "shifts ZnP groups"}, {"frequency_cm-1": 222, "symmetry": "Ag", "relative_intensity": null, "raman_active": true, "kinetic_energy": "Ca 81%"}, {"frequency_cm-1": 234, "symmetry": "Bu (⊥ b)", "relative_intensity": 1, "raman_active": false, "kinetic_energy": "Ca 97%"}, {"frequency_cm-1": 251, "symmetry": "Bu (⊥ b)", "relative_intensity": 84, "raman_active": false, "kinetic_energy": "P 73%, Ca 27%"}, {"frequency_cm-1": 255, "symmetry": "Ag", "relative_intensity": null, "raman_active": true, "kinetic_energy": "P 70%, Ca 28%"}, {"frequency_cm-1": 261, "symmetry": "Au (∥ b)", "relative_intensity": 89, "raman_active": false, "kinetic_energy": "P 70%, Ca 30%"}, {"frequency_cm-1": 265, "symmetry": "Bg", "relative_intensity": null, "raman_active": true, "kinetic_energy": "P 69%, Ca 31%"}, {"frequency_cm-1": 368, "symmetry": "Bu (⊥ b)", "relative_intensity": 100, "raman_active": false, "kinetic_energy": "P 76%, Zn 21%", "motion": "stretches Zn–P"}, {"frequency_cm-1": 382, "symmetry": "Ag", "relative_intensity": null, "raman_active": true, "kinetic_energy": "P 77%, Zn 20%", "motion": "stretches Zn–P"}]}, "ground_state": {"method": "r²SCAN+rVV10", "program": "dft", "energy_above_hull_meV_per_atom": 44, "magnetic_order": "none"}, "notes_on_the_results": {"notes": ["The second strongest line, at 261 cm⁻¹, is 89% as strong as the strongest, so a small error could make them change places.", "The Born charges, as means over directions and each element's atoms, are 2.39 for Ca, 1.32 for Zn, −2.88 for Sb and −3.23 for P. A line's dipole needn't follow from the mean Born charges, since their principal values run from −0.05 to 2.20 for Zn and from −3.80 to −2.12 for Sb."]}, "run_times": {"this_property": ["r²SCAN+rVV10 finite-difference Γ-point phonons with their ground state (10 atoms, 96 k-points): 1.9 min on 16 vCPUs (Intel Xeon).", "r²SCAN DFPT permittivity and Born charges with their ground state (10 atoms, 96 k-points, 260-point k-mesh for the density and further k-points of its own for the field's response): 2.1 min on 16 vCPUs (Intel Xeon).", "Together these used 64 vCPU-minutes."]}}